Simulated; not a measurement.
{"formula": "Sr2ZnSb2", "space_group": "Cmc2_1", "property": "large polarons", "method": {"name": "r²SCAN+rVV10, by Fröhlich's model and Feynman's solution of it, from the band masses, the Born charges and the vibrations at Γ, with the response to a field in r²SCAN", "program": "dft", "known_error": "In our tests on six simple semiconductors and halides, the electrons' coupling lay within 20% of the value that follows from measurements in five (listed by Devreese, arXiv:cond-mat/0004497) and was half of it in CuCl (whose measured phonon we took from memory), and holes, edges of d or f bands and compounds of Pb, Bi or Po weren't tested."}, "notes": ["Spin–orbit coupling is left out. Where an edge is made of the levels of Sb, other than s levels, it can change that carrier's mass severalfold, and the other values change with the mass.", "Masses are in electron masses, at the polar phonons' energy from each band edge, and α is the Fröhlich coupling. The model leaves out short-range forces, which can trap a carrier whatever its α.", "Here k is in the reciprocal vectors of the cell that is given.", "The remaining notes are on the crystal's structure and ground state.", "Without spin–orbit coupling, a narrow gap in r²SCAN+rVV10 of a compound of Sb, Te, Hg or Tl can be too wide as well as too narrow.", "With spin–orbit coupling a gap in r²SCAN+rVV10 is usually too narrow, so it needn't be nearer the real one than the gap without."], "caution": "Some of these results are doubtful; see the notes after them.", "structure": {"cell": {"a": 4.641, "b": 17.442, "c": 7.847}, "sites": [["Sr", "4a", 0, 0.0257, 0], ["Sr", "4a", 0, 0.2072, 0.3169], ["Zn", "4a", 0, 0.4117, 0.1493], ["Sb", "4a", 0, 0.1641, 0.7284], ["Sb", "4a", 0, 0.4339, 0.7873]], "relaxed_in": "r²SCAN+rVV10", "starting_structure": "a calculated one from the Open Quantum Materials Database"}, "values": {"electron_frohlich_coupling": 0.603, "electron_polaron_binding_meV": 12, "electron_polaron_mass_m_e": 0.33, "hole_frohlich_coupling": 0.574, "hole_polaron_binding_meV": 11, "hole_polaron_mass_m_e": 0.31, "mean_longitudinal_polar_phonon_meV": 20}, "ground_state": {"method": "r²SCAN+rVV10", "program": "dft", "energy_above_hull_meV_per_atom": 23, "magnetic_order": "none"}, "notes_on_the_results": {"notes": ["ε∞ is 10.26 and ε₀ is 16.4, and 1/ε∞ − 1/ε₀, as a mean over directions, is 0.0367. The longitudinal polar modes that screen most lie between 16 and 22 meV.", "Electrons, at the zone-boundary point k = (0, 1, 0): the conductivity mass is 0.29, and α uses ⟨√m⟩² = 0.37. Summed over the polar modes, α is 0.60, and with a mean phonon of 19 meV the length √(ħ/2mω) is 23.1 Å. The polaron is bound by 11.8 meV, and its mass is 0.33. With the band's anisotropy, the coupling is taken to add to the polaron's mass as α = 0.76 would in a round band. By direction and band, the masses run from about 0.13 to 0.97 or more, so one mass stands for them only roughly. Another valley at Γ, 0.12 eV further from the gap, is left out.", "Holes, at Γ: the conductivity mass is 0.27, and α uses ⟨√m⟩² = 0.33. Summed over the polar modes, α is 0.57, and with a mean phonon of 19 meV the length √(ħ/2mω) is 24.2 Å. The polaron is bound by 11.3 meV, and its mass is 0.31. With the band's anisotropy, the coupling is taken to add to the polaron's mass as α = 0.74 would in a round band. By direction and band, the masses run from about 0.10 to 0.76 or more, so one mass stands for them only roughly.", "With so narrow a calculated gap, ε∞ and a light band's mass can be far off, and the polarons' values with them.", "The remaining notes are on the crystal's structure and ground state.", "The crystal lies 23 meV per atom above another structure of this formula, one built by analogy with a form of Ba₂ZnSb₂, in space group Ibam."]}, "run_times": {"this_property": ["r²SCAN+rVV10 finite-difference Γ-point phonons with their ground state (10 atoms, 80 k-points): 2.7 min on 16 vCPUs (Intel Xeon).", "r²SCAN DFPT permittivity and Born charges with their ground state (10 atoms, 80 k-points, 640-point k-mesh for the density and further k-points of its own for the field's response): 3.0 min on 16 vCPUs (Intel Xeon).", "r²SCAN+rVV10 single point with band energies, 2 runs (10 atoms, 80 k-points, bands at 56 k-points): 18 to 21 s each on 16 vCPUs (Intel Xeon).", "r²SCAN+rVV10 single point with band energies, 3 runs (10 atoms, 80 k-points): from 22 s to 26 s (both of those: bands at 4 k-points) on 4 vCPUs (Intel Xeon), summing to 73 s.", "Together these used 1.8 vCPU-hours."]}}